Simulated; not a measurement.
{"formula": "Ba4Ti11O26", "space_group": "P1", "property": "second-order optical susceptibility", "method": {"name": "r²SCAN perturbation theory to third order, for the electrons at low frequency with the ions held", "program": "The DFT code, with our own scripts for the figures over directions", "known_error": "In our tests on 17 crystals with gaps over 1.5 eV in r²SCAN, a main entry was typically 15% from the one measured with infrared light and at worst 3 times it, in NaNO₂, and small entries were far rougher."}, "notes": ["The response has local fields but no excitons, and keeps r²SCAN's own gap, which is about 3.0 eV on its k-mesh, though a mesh can miss the band edges.", "d is half of χ⁽²⁾, in Voigt's notation with x along a and y in the plane of a and b. Symmetry, and Kleinman's at low frequency, gives the entries that aren't listed, and all change sign in the inverted crystal.", "A powder's d is Kurtz and Perry's root mean square over orientations, which ignores phase matching. The largest d is a size, without its sign.", "The remaining notes are on the crystal's structure and ground state.", "In a wide-gap oxide of Ti, V, Nb, Ta, Mo or W, the gap in r²SCAN is typically 0 to 15% below the measured edge of absorption, by our tests."], "caution": "The crystal's structure or ground state is in some doubt; see the notes after the results.", "structure": {"cell": {"a": 7.789, "b": 7.837, "c": 9.935, "alpha": 76.2, "beta": 66.98, "gamma": 75.75}, "sites": [["Ba", "1a", 0, 0, 0], ["Ba", "1a", 0.209, 0.2, 0.4702], ["Ba", "1a", 0.4931, 0.9852, 0.9962], ["Ba", "1a", 0.7141, 0.2058, 0.4574], ["Ti", "1a", 0.1048, 0.3516, 0.1377], ["Ti", "1a", 0.1154, 0.8699, 0.3196], ["Ti", "1a", 0.236, 0.4556, 0.8053], ["Ti", "1a", 0.3656, 0.5852, 0.4659], ["Ti", "1a", 0.4566, 0.7777, 0.6848], ["Ti", "1a", 0.5772, 0.3563, 0.1315], ["Ti", "1a", 0.6135, 0.8746, 0.3278], ["Ti", "1a", 0.7197, 0.4558, 0.8031], ["Ti", "1a", 0.8381, 0.6148, 0.0128], ["Ti", "1a", 0.8631, 0.5858, 0.4669], ["Ti", "1a", 0.9629, 0.7726, 0.6771], ["O", "1a", 0.0705, 0.118, 0.2489], ["O", "1a", 0.0956, 0.5737, 0.9952], ["O", "1a", 0.0962, 0.6366, 0.4788], ["O", "1a", 0.2167, 0.2549, 0.9437], ["O", "1a", 0.2154, 0.8061, 0.1505], ["O", "1a", 0.2335, 0.7109, 0.6659], ["O", "1a", 0.3345, 0.379, 0.6189], ["O", "1a", 0.3398, 0.3243, 0.1497], ["O", "1a", 0.3536, 0.9089, 0.8194], ["O", "1a", 0.3615, 0.8374, 0.3512], ["O", "1a", 0.4626, 0.4457, 0.3235], ["O", "1a", 0.4698, 0.5142, 0.791], ["O", "1a", 0.4959, 0.9585, 0.5196], ["O", "1a", 0.6033, 0.6197, 0.4702], ["O", "1a", 0.6213, 0.1037, 0.2331], ["O", "1a", 0.6118, 0.5734, 0.9952], ["O", "1a", 0.7019, 0.2539, 0.9406], ["O", "1a", 0.7284, 0.7682, 0.1495], ["O", "1a", 0.7326, 0.7105, 0.6682], ["O", "1a", 0.8315, 0.3802, 0.1324], ["O", "1a", 0.8446, 0.3773, 0.6195], ["O", "1a", 0.8567, 0.8306, 0.3556], ["O", "1a", 0.8571, 0.8419, 0.8579], ["O", "1a", 0.9627, 0.5092, 0.8092], ["O", "1a", 0.9794, 0.4521, 0.3226], ["O", "1a", 0.9763, 0.9721, 0.5468]], "relaxed_in": "r²SCAN", "starting_structure": "a calculated one from the Materials Project"}, "values": {"powder_d_pm_per_V": 1.91, "largest_d_with_pump_and_harmonic_polarised_alike_pm_per_V": 3.32, "light_polarised_for_that_d": "at θ = 56° from z and φ = −99° from x", "d_pm_per_V": {"d22": -1.97, "d33": 1.63, "d32": 1.32, "d31": 1.23, "d11": -0.63, "d16": 0.63, "d13": -0.44, "d23": -0.43, "d12": -0.27, "d14": 0.05}, "refractive_indices_for_light_polarised": {"at θ = 81° from z and φ = 90° from x": 2.125, "at θ = 80° from z and φ = −2° from x": 2.233, "at θ = 14° from z and φ = −136° from x": 2.274}, "miller_ratio_pm_per_V": 0.032}, "ground_state": {"method": "r²SCAN", "program": "dft", "energy_above_hull_meV_per_atom": 23, "magnetic_order": "none"}, "notes_on_the_results": {"notes": ["Miller's ratio is the powder's d over the cube of the mean linear susceptibility. The run bounds its own numerical error at 0.02 pm/V in an entry of d.", "The remaining notes are on the crystal's structure and ground state.", "Learned potentials relaxed some other structures of this formula and put them higher, and DFT didn't calculate them, so one may still be lower."]}, "run_times": {"this_property": ["r²SCAN DFPT Raman tensors and χ⁽²⁾ with their ground state (41 atoms, 2×2×2 k-mesh, 48-point k-mesh for the density and further k-points of its own for the field's response): 9.1 min on 16 vCPUs (Intel Xeon)."]}}